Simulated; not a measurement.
{"formula": "C17H13ClFNO3", "space_group": "P-1", "property": "Bader charges", "method": {"name": "r²SCAN+rVV10, with Bader's analysis of an all-electron density by linearised augmented plane waves (LAPW), on the structure that was relaxed by PAW", "program": "dft", "known_error": "We give no figure for the error by LAPW, which is used since the crystal has a C–C bond under 1.3 Å. How the electrons of a short C–C bond, triple or double, are divided between its two carbons is sensitive to the method and the basis, so those carbons' own charges are less sure than an element's mean."}, "notes": ["Sites are numbered by element in the order of the structure's list, and are given only where an element's atoms differ by 0.05 e or more.", "A Bader charge is not an oxidation state: in a salt it's usually smaller, and in an alloy it also counts how the atoms share the space.", "Our own script averages the atoms' charges, and gives any maximum of the density on a bond between two like atoms of a non-metal or metalloid to those atoms."], "caution": "The crystal's structure or ground state is in some doubt; see the notes after the results.", "values": {"mean_charges_e": {"C": 0.3, "H": 0.05, "O": -1.17, "N": -1.26, "Cl": -0.22, "F": -0.69}, "charges_of_unlike_sites_e": {"C1": 0.05, "C2": 0.1, "C3": 0.56, "C4": 0.06, "C5": 0.6, "C6": 0.06, "C7": 0.0, "C8": 0.44, "C9": 0.06, "C10": 0.03, "C11": -0.35, "C12": 0.05, "C13": 0.59, "C14": -0.04, "C15": -0.04, "C16": 1.44, "C17": 1.44, "H1": -0.03, "H2": 0.1, "H3": 0.03, "H4": -0.01, "H5": 0.05, "H6": 0.01, "H7": 0.2, "H8": 0.01, "H9": 0.07, "H10": 0.01, "H11": 0.09, "H12": 0.05, "H13": 0.09, "O1": -1.13, "O2": -1.19, "O3": -1.2}, "mean_basin_volumes_Å3": {"C": 9.6, "H": 6.4, "O": 16.1, "N": 11.6, "Cl": 27.9, "F": 15.5}}, "structure": {"cell": {"a": 9.053, "b": 9.253, "c": 10.009, "alpha": 99.59, "beta": 101.59, "gamma": 112.79}, "sites": [["C", "2i", 0.0183, 0.3365, 0.3836], ["C", "2i", 0.0391, 0.4335, 0.2907], ["C", "2i", 0.1361, 0.3937, 0.5148], ["C", "2i", 0.1305, 0.2295, 0.9258], ["C", "2i", 0.1758, 0.5869, 0.3278], ["C", "2i", 0.1988, 0.1133, 0.8667], ["C", "2i", 0.2703, 0.0467, 0.4431], ["C", "2i", 0.2746, 0.5441, 0.5537], ["C", "2i", 0.2712, 0.3927, 0.0198], ["C", "2i", 0.293, 0.6405, 0.4596], ["C", "2i", 0.2937, 0.9499, 0.3642], ["C", "2i", 0.2984, 0.0724, 0.9853], ["C", "2i", 0.3196, 0.8323, 0.2672], ["C", "2i", 0.3947, 0.3629, 0.1186], ["C", "2i", 0.4055, 0.2208, 0.1036], ["C", "2i", 0.4602, 0.7634, 0.7744], ["C", "2i", 0.4798, 0.5205, 0.7474], ["H", "2i", 0.0513, 0.1739, 0.9901], ["H", "2i", 0.0918, 0.7783, 0.6428], ["H", "2i", 0.0518, 0.2499, 0.8403], ["H", "2i", 0.0955, 0.0015, 0.795], ["H", "2i", 0.2228, 0.466, 0.0781], ["H", "2i", 0.2127, 0.9819, 0.0259], ["H", "2i", 0.2553, 0.135, 0.5157], ["H", "2i", 0.2802, 0.1694, 0.8042], ["H", "2i", 0.3203, 0.8635, 0.167], ["H", "2i", 0.3336, 0.4666, 0.9549], ["H", "2i", 0.401, 0.7573, 0.4917], ["H", "2i", 0.3731, 0.0162, 0.9457], ["H", "2i", 0.44, 0.831, 0.3102], ["O", "2i", 0.1855, 0.6716, 0.2294], ["O", "2i", 0.4119, 0.8644, 0.7511], ["O", "2i", 0.4549, 0.3821, 0.6956], ["N", "2i", 0.3941, 0.6032, 0.6874], ["Cl", "2i", 0.1065, 0.6315, 0.8737], ["F", "2i", 0.1122, 0.304, 0.6081]], "relaxed_in": "r²SCAN+rVV10", "starting_structure": "a measured one from the Crystallography Open Database"}, "ground_state": {"method": "r²SCAN+rVV10", "program": "dft", "energy_above_hull_meV_per_atom": 336, "magnetic_order": "none"}, "notes_on_the_results": {"notes": ["The DFT code warned that the density is so flat near the carbons of a short C–C bond that a maximum could easily appear or vanish there, and that even a small error or strain could then change such an atom's charge by over 1 e.", "The basins leave out 4% of the cell, where the density is under 0.001 electrons per bohr³.", "The remaining notes are on the crystal's structure and ground state.", "Its volume ends 7% smaller than in the measured structure from which it began. The calculation leaves out thermal and zero-point expansion.", "In our tests on crystals of molecules, so narrow a gap in r²SCAN+rVV10 was typically 25 to 40% narrower than HSE06's, which may itself be too narrow."]}, "run_times": {"this_property": ["r²SCAN+rVV10 all-electron LAPW single point with Bader charges (72 atoms, 60 k-points): 23 min on 16 vCPUs (Intel Xeon)."]}}